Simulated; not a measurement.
{"formula": "Ni9IrPt2", "space_group": "P4/mmm", "property": "Mössbauer parameters", "of": {"nucleus": "193Ir"}, "method": {"name": "r²SCAN", "program": "dft", "known_error": "These runs use the DFT code's usual PAW data, as the ground state did."}, "notes": ["The hyperfine field rests on the calculated magnetic order, leaves out its orbital and dipolar parts, which can be as large, and isn't given as a value. It has hardly been tested at this nucleus, and may be several times off.", "Spin–orbit coupling is left out, which can move the gradients at and beside Ir and Pt. In our tests it moved some heavy elements' by next to nothing, and Bi's in Bi₂Se₃ by over half.", "The gradients are those of the magnetic state, whose order, uneven filling of the orbitals or slight distortion can give a site a gradient or an asymmetry that the structure's symmetry forbids.", "The remaining notes are on the crystal's structure and ground state.", "The magnetic orders were compared without spin–orbit coupling, which is strong on Ir, and can change which is lowest.", "r²SCAN can give a metal moments that are too large, or that the real one lacks, and can choose the wrong order."], "values": {"sites": {"Ir": {"isomer_shift_mm_per_s": 0.72, "quadrupole_splitting_mm_per_s": -0.17, "Vzz_1e21_V_per_m2": -1.1, "asymmetry": 0, "Vzz_axis": "along c", "contact_hyperfine_field_T": null}}}, "structure": {"cell": {"a": 3.615, "c": 10.853}, "sites": [["Ni", "1a", 0, 0, 0], ["Ni", "2e", 0, 0.5, 0.5], ["Ni", "2g", 0, 0, 0.3299], ["Ni", "4i", 0, 0.5, 0.1637], ["Ir", "1c", 0.5, 0.5, 0], ["Pt", "2h", 0.5, 0.5, 0.334]], "relaxed_in": "r²SCAN", "starting_structure": "a calculated one from the Alexandria database"}, "ground_state": {"method": "r²SCAN", "program": "dft", "energy_above_hull_meV_per_atom": 12, "magnetic_order": "ferromagnetic"}, "notes_on_the_results": {"notes": ["The parameters are for atoms at rest. Velocities are for the γ ray of 73 keV. The splitting has the sign of eQVzz, for the ground level's tabulated quadrupole moment Q of +751 mb (Stone, IAEA, INDC(NDS)-0833, 2021).", "At Ir, a coarser mesh of k-points changes the quadrupole splitting by 0.04 mm/s.", "At Ir the calculation gives a contact hyperfine field of −62.0 T, counted as positive along the crystal's net spin moment.", "By Löwdin's projections in the DFT code, Ir's d orbitals hold 8.12 electrons, and dxy + dx²−y² − (dxz + dyz)/2 − dz² is −0.01, with z along the axis of Vzz. These counts move charge from anions to cations, so they compare only between sites with like neighbours, and to about 0.03 electron. A positive imbalance makes Vzz more positive, but uneven p orbitals, which aren't counted, often outweigh it.", "The isomer shift is against Ir metal, from the density at the nucleus by a straight line that is fitted to the measured shifts of 7 sites. So few sites make the known error itself unsure, and five of them are complex ions, which we calculated in salts of our own choice."]}, "run_times": {"this_property": ["r²SCAN single point with electric field gradients (12 atoms, 1,296 k-points, spin-polarised): 2.1 min on 16 vCPUs (Intel Xeon).", "r²SCAN single point with electric field gradients on a coarser k-mesh as a check (12 atoms, 588 k-points, spin-polarised): 4.3 min on 4 vCPUs (Intel Xeon).", "r²SCAN single point (12 atoms, 588 k-points, spin-polarised): 55 s on 16 vCPUs (Intel Xeon).", "Together these used 65 vCPU-minutes."]}}